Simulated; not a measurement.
{"formula": "CsCeZnS3", "space_group": "Cmcm", "property": "relaxed structure and formation energy", "method": {"name": "r²SCAN+rVV10", "program": "dft", "known_error": "On compounds with a large volume per atom in our tests, it missed measured formation enthalpies by 0.06 eV per atom and volumes by 1.7% on average."}, "notes": ["A learned potential took the relaxation's first steps, and DFT finished it. No distortion of lower symmetry was looked for, except any that an order of spins or orbitals brings, so the crystal may be unstable against one.", "The hull is built from a list of measured and predicted phases of these elements, in the same method. Most of those were relaxed by a learned potential and then loosely by DFT, which in a few left the potential's cell as it was.", "A label such as S1 counts that element's sites, in the structure's order.", "The formation energy is relative to bcc Cs, fcc Ce, hcp Zn and orthorhombic S₈.", "r²SCAN leaves the 4f electron of trivalent Ce at the Fermi level, which can make an insulator a metal. A partly filled 4f shell has several states in r²SCAN, and a calculation can end in one that is up to 0.1 eV per atom above the lowest.", "Its gap is called direct or indirect in the zone of the magnetic cell, which is twice as large as the crystal's primitive cell and folds its bands.", "r²SCAN+rVV10 can choose the wrong magnetic order, or give one to a crystal that really has none.", "The moment on Ce is the spin alone, without the orbital moment, which opposes the spin and is usually larger."], "caution": "Some of these results are doubtful; see the notes after them.", "structure": {"cell": {"a": 4.134, "b": 15.169, "c": 10.957}, "sites": [["Cs", "4c", 0, 0.2614, 0.25], ["Ce", "4a", 0, 0, 0], ["Zn", "4c", 0, 0.5411, 0.25], ["S", "4c", 0, 0.9503, 0.25], ["S", "8f", 0, 0.3813, 0.5694]], "relaxed_in": "r²SCAN+rVV10", "before_relaxation": {"source": "a calculated one from the Alexandria database", "space_group": "Cmcm", "cell": {"a": 4.171, "b": 15.57, "c": 10.992}, "sites": [["Cs", "4c", 0, 0.2585, 0.25], ["Ce", "4a", 0, 0, 0], ["Zn", "4c", 0, 0.5365, 0.25], ["S", "4c", 0, 0.948, 0.25], ["S", "8f", 0, 0.3856, 0.5694]]}}, "values": {"formation_energy_eV_per_atom": -1.747, "energy_above_hull_meV_per_atom": 0, "cohesive_energy_eV_per_atom": 4.42, "band_gap_eV": 1.03, "gap_is_direct": true, "least_direct_gap_eV": 1.03, "density_g_per_cm3": 4.2, "volume_Å3_per_atom": 28.63, "magnetic_order": "antiferromagnetic", "kind_of_order_is_decided_in_this_method": true, "net_moment_μB_per_formula_unit": 0.0, "dimensions_of_bonding": 3, "is_polar": false, "nearest_neighbours_Å": {"Zn–S": 2.3, "Ce–S": 2.84, "Cs–S": 3.53}, "neighbours": {"Cs": "8 S (2 at 3.53, 4 at 3.59 and 2 at 3.94 Å) and 2 Zn at 3.93 Å [1 more S at 4.72 Å]", "Ce": "6 S at 2.84 Å [CeS₆ octahedron, angles 85 to 95°]", "Zn": "4 S (2 at 2.30 and 2 at 2.48 Å) [ZnS₄ tetrahedron, angles 106 to 119°]", "S1": "2 Zn at 2.48 Å (113° apart), 2 Ce at 2.84 Å and 2 Cs at 3.53 Å", "S2": "1 Zn at 2.30 Å, 2 Ce at 2.84 Å and 3 Cs (2 at 3.59 and 1 at 3.94 Å)"}, "shortest_distances_of_other_pairs_Å": {"Ce–Zn": 3.49}, "lowest_mixture_of_other_formulas": [{"formula": "CsCeS2", "space_group": "P6_3/mmc", "share_of_atoms": 0.667, "formation_energy_eV_per_atom": -2.132, "structure_is_by_analogy": true}, {"formula": "ZnS", "space_group": "F-43m", "share_of_atoms": 0.333, "formation_energy_eV_per_atom": -0.973, "structure_is_from": "the Materials Project"}], "energy_above_that_mixture_meV_per_atom": -1}, "notes_on_the_results": {"notes": ["Through its 6 S, Ce shares edges with 2 Ce and 4 Zn, and corners with 2 Ce (Ce–S–Ce 149°). Through its 4 S, Zn shares edges with 4 Ce, and corners with 2 Zn (Zn–S–Zn 113°). That count leaves out Cs.", "Another structure of this formula, one from OQMD in space group Pnma, lies 1 meV per atom above the crystal, which counts as a tie, and has nearly the same volume.", "Beside the open 4f shell of trivalent Ce, the gap in r²SCAN+rVV10 usually opens at the 4f levels, and one of this size was typically a third of HSE06's in our tests."]}, "run_times": {"relaxation_and_ground_state": ["The learned potential PET-MAD, first guess at the structure, which DFT may not use (12 atoms): 11 s on 4 vCPUs (AMD EPYC).", "r²SCAN+rVV10 single point, 2 runs (12 atoms): 32 s (81 k-points, light settings) and 6.0 min (48 k-points, spin-polarised) on 4 vCPUs (AMD EPYC).", "r²SCAN+rVV10 single point, 15 runs (spin-polarised): from 21 s (12 atoms, 81 k-points, light settings) to 1.9 min (24 atoms, 40 k-points, light settings) on 16 vCPUs (AMD EPYC), summing to 13 min.", "r²SCAN+rVV10 relaxation (12 atoms, 81 k-points, spin-polarised, 7 steps): 2.4 min on 16 vCPUs (AMD EPYC).", "r²SCAN+rVV10 single point with band energies, 2 runs (24 atoms, 72 k-points, spin-polarised): 94 s (bands at 45 k-points) and 1.7 min (bands at 68 k-points) on 16 vCPUs (AMD EPYC).", "Together these used 5.5 vCPU-hours."]}}